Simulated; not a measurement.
{"formula": "La3CrN5", "space_group": "I4/mcm", "property": "Bader charges", "method": {"name": "r²SCAN, with Bader's analysis of the density", "program": "our DFT code", "known_error": "In our tests on over 100 crystals, our DFT code's and VASP's mean charges of an element differed by 0.01 e in the median, and by about 0.3 e at most, in perchlorates, where our DFT code's match a calculation with all the electrons."}, "notes": ["Sites are numbered by element in the order of the structure's list, and are given only where an element's atoms differ by 0.05 e or more.", "A Bader charge is not an oxidation state: in a salt it's usually smaller, and in an alloy it also counts how the atoms share the space.", "Our own script averages the atoms' charges, and gives any maximum of the density on a bond between two like atoms of a non-metal or metalloid to those atoms."], "values": {"mean_charges_e": {"La": 1.91, "Cr": 1.74, "N": -1.49}, "charges_of_unlike_sites_e": {"La1": 1.98, "La2": 1.87, "N1": -1.7, "N2": -1.44}, "mean_basin_volumes_Å3": {"La": 18.4, "Cr": 7.4, "N": 14.1}}, "structure": {"cell": {"a": 6.866, "c": 11.27}, "sites": [["La", "4a", 0, 0, 0.25], ["La", "8h", 0.1749, 0.6749, 0], ["Cr", "4b", 0, 0.5, 0.25], ["N", "4c", 0, 0, 0], ["N", "16l", 0.1412, 0.6412, 0.3428]], "relaxed_in": "r²SCAN", "starting_structure": "a calculated one from the Alexandria database"}, "ground_state": {"method": "r²SCAN", "program": "our DFT code", "energy_above_hull_meV_per_atom": 0, "magnetic_order": "none"}, "notes_on_the_results": {"notes": ["The remaining notes are on the crystal's structure and ground state.", "At its size, the gap in r²SCAN is typically 20 to 40% too narrow, by our tests, and can be under half the real one."]}, "run_times": {"this_property": ["Our DFT code, r²SCAN single point with Bader charges (18 atoms, 144 k-points): 19 s on 4 vCPUs (AMD EPYC)."]}}